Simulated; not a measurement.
{"formula": "Ca2SiO4", "space_group": "P2_1/c", "property": "band gap", "method": {"name": "HSE06, without phonons or spin–orbit coupling, but for the values that name the coupling", "program": "dft"}, "notes": ["The remaining notes are on the crystal's structure and ground state.", "A real form can lie above another if it is made at high pressure or temperature. DFT can also misrank two forms, as r²SCAN puts rutile above anatase, and hcp Co above bcc."], "structure": {"cell": {"a": 5.505, "b": 6.738, "c": 10.385, "beta": 117.02}, "sites": [["Ca", "4e", 0.0171, 0.0024, 0.2986], ["Ca", "4e", 0.2951, 0.6562, 0.5687], ["Si", "4e", 0.3495, 0.2184, 0.5818], ["O", "4e", 0.1499, 0.1679, 0.1375], ["O", "4e", 0.2752, 0.1705, 0.9271], ["O", "4e", 0.2755, 0.5138, 0.0584], ["O", "4e", 0.3286, 0.7501, 0.3066]], "relaxed_in": "r²SCAN", "starting_structure": "a measured one from the Crystallography Open Database"}, "values": {"band_gap_eV": 6.65, "gap_type": "direct", "valence_top_at": "Γ", "conduction_bottom_at": "Γ", "least_direct_gap_eV": 6.65, "band_gap_with_spin_orbit_eV": 6.65}, "ground_state": {"method": "r²SCAN", "program": "dft", "energy_above_hull_meV_per_atom": 14, "band_gap_eV": 5.64, "magnetic_order": "none"}, "notes_on_the_results": {"notes": ["Spin–orbit coupling doesn't change the gap in r²SCAN on this structure, and so is taken not to change HSE06's.", "The remaining notes are on the crystal's structure and ground state.", "The crystal lies 14 meV per atom above another structure of this formula, a measured one (COD 9014595) in space group Pnma."], "on_the_method": {"known_error": "In our tests on 19 crystals other than halides to which it gave over 6 eV, HSE06 missed the measured gap, mostly an edge of absorption, by 0.65 eV on average, and was usually too narrow."}}, "run_times": {"this_property": ["HSE06 single point (28 atoms, 18 k-points): 65 s on 16 vCPUs (AMD EPYC).", "r²SCAN+SOC single point with band energies (28 atoms, 30 k-points, with a search for the band edges): 13 min on 16 vCPUs (AMD EPYC).", "Together these used 3.8 vCPU-hours.", "Of these, the runs added for a study of the band edges with spin–orbit coupling used 3.5 vCPU-hours."]}}